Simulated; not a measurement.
{"formula": "K2SiO3", "space_group": "P2_1/c", "property": "effective masses", "method": {"name": "r²SCAN without spin–orbit coupling or phonons, as the bare bands' conductivity masses, averaged over each edge's carriers at 300 K", "program": "The DFT code and BoltzTraP2 26.3.1", "known_error": "We have no test on bands as narrow as its holes', whose masses depend strongly on the functional, and whose real carriers often hop as small polarons, while in our tests the electrons' masses of 12 semiconductors were 8% off HSE06's."}, "notes": ["A carrier's mass is the harmonic mean over directions.", "The distance to the next band is the least at one k-point, among the states within 0.1 eV of the edge.", "A density-of-states mass gives the effective density of states at 300 K, and can lie under the conductivity mass where a band isn't parabolic.", "Values are capped at 50 mₑ. A heavier mass is only rough, and the interpolation's noise can make it far too light.", "Coordinates of k are in the reciprocal axes of the conventional cell.", "The remaining notes are on the crystal's structure and ground state.", "The gap in r²SCAN is typically 20 to 30% too narrow, by our tests."], "caution": "The crystal's structure or ground state is in some doubt; see the notes after the results.", "structure": {"cell": {"a": 6.264, "b": 12.772, "c": 15.737, "beta": 107.32}, "sites": [["K", "4e", 0.022, 0.1144, 0.4186], ["K", "4e", 0.1102, 0.1177, 0.8604], ["K", "4e", 0.1147, 0.6978, 0.3007], ["K", "4e", 0.2723, 0.5846, 0.5284], ["K", "4e", 0.3442, 0.5048, 0.7795], ["K", "4e", 0.4232, 0.6428, 0.9978], ["Si", "4e", 0.1724, 0.1187, 0.6359], ["Si", "4e", 0.2728, 0.1515, 0.102], ["Si", "4e", 0.4688, 0.2461, 0.2863], ["O", "4e", 0.0628, 0.5848, 0.8519], ["O", "4e", 0.101, 0.063, 0.114], ["O", "4e", 0.1317, 0.235, 0.5837], ["O", "4e", 0.2771, 0.7312, 0.6573], ["O", "4e", 0.2851, 0.0399, 0.5824], ["O", "4e", 0.3066, 0.1958, 0.3373], ["O", "4e", 0.3501, 0.143, 0.7371], ["O", "4e", 0.3932, 0.1306, 0.0276], ["O", "4e", 0.47, 0.17, 0.1997]], "relaxed_in": "r²SCAN", "starting_structure": "a measured one from the Crystallography Open Database"}, "values": {"electron_mass_mₑ": 0.52, "electron_masses_by_direction_mₑ": {"along b": 0.5, "at 25° from [101]": 0.51, "at 23° from [10−1]": 0.54}, "electron_density_of_states_mass_mₑ": 0.51, "effective_density_of_conduction_states_at_300_K_per_cm3": 9.2e+18, "conduction_bottom_at": "Γ", "distance_to_the_next_conduction_band_eV": 0.56, "hole_mass_mₑ": "over 50", "hole_masses_by_direction_mₑ": {"along b": "over 50", "at 23° from [10−1]": "over 50", "at 25° from [101]": "over 50"}, "hole_density_of_states_mass_mₑ": 25, "effective_density_of_valence_states_at_300_K_per_cm3": 3.2e+21, "valence_top_at": "zone-boundary point k = (0, 0.5, 0.5)", "distance_to_the_next_valence_band_eV": 0.0}, "ground_state": {"method": "r²SCAN", "program": "dft", "energy_above_hull_meV_per_atom": 5, "magnetic_order": "none"}, "notes_on_the_results": {"notes": ["The valence band comes within 0.02 eV of its top at Γ too.", "Holes, whose edge lies at the zone-boundary point k = (0, 0.5, 0.5): 81 mₑ along b, 100 at 23° from [10−1] and 130 at 25° from [101], with a harmonic mean of 100. Their band comes within 0.02 eV of that edge at Γ, where the gap counts as direct. Their density-of-states mass, with all bands and valleys, is 25.5 mₑ. Two bands meet at the edge, to within 5 meV.", "The remaining notes are on the crystal's structure and ground state.", "The crystal lies 5 meV per atom above another structure of this formula, one built by analogy with a form of K₂CoO₃, in space group Cmce."]}, "run_times": {"this_property": ["r²SCAN single point with band energies, 7 runs (72 atoms, 8 k-points): from 10 s (bands at 1 k-point) to 6.3 min (bands at 209 k-points) on 16 vCPUs, summing to 21 min.", "BoltzTraP2, band interpolation and Boltzmann transport (72 atoms, 22 bands, 348 irreducible k-points): 9 s on 4 vCPUs (AMD EPYC).", "Together these used 5.7 vCPU-hours."]}}